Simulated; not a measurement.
{"formula": "LaAu2Ge2", "space_group": "I4/mmm", "property": "the elastic constants, and the bulk, shear and Young's moduli, in a hybrid", "method": {"name": "small strains in a hybrid, starting from the crystal as relaxed in r²SCAN0", "program": "dft", "run_in": "r²SCAN0", "as_run": ["The DFT code strained the relaxed crystal in r²SCAN0. Its stresses are corrected for a coarse k-mesh by runs of r²SCAN. r²SCAN has next to no gap there, so a second coarse mesh checks that correction. With unscreened exchange a metal's shear constants may be further off."], "in_general": "The crystal is strained slightly along each independent direction, in the hybrid that relaxed it and its own magnetic order. Each cell's atoms are relaxed on a coarse k-mesh, and r²SCAN's change of stress on a fine one corrects for that, except in a magnetic or correlated insulator, or where a strain nearly closes r²SCAN's gap. The moduli are Hill's means at 0 K. The DFT code relaxes the crystal and each strained cell's atoms, and gives the stresses. Our own scripts combine them and fit the constants.", "caveats": ["Those differ slightly, which adds to the error of any difference between the runs, and can by itself fail a check."]}, "notes": ["The DFT code strained the relaxed crystal in r²SCAN0. Its stresses are corrected for a coarse k-mesh by runs of r²SCAN. r²SCAN has next to no gap there, so a second coarse mesh checks that correction. With unscreened exchange a metal's shear constants may be further off."], "caution": "Some of these results are doubtful; see the notes after them.", "values": {"bulk_modulus_in_GPa": 106, "shear_modulus_in_GPa": 47, "Young's_modulus_in_GPa": 123}, "structure": {"cell": {"a": 4.462, "c": 10.395}, "sites": [["La", "2a", 0, 0, 0], ["Au", "4d", 0, 0.5, 0.25], ["Ge", "4e", 0, 0, 0.3816]], "relaxed_in": "r²SCAN0", "starting_structure": "a calculated one from the Alexandria database"}, "notes_on_the_results": {"notes": ["Elastic constants in GPa (atoms relaxed under strains of about 2%, x along a and y in the plane of a and b): C₁₁ = 171, C₁₂ = 48.6, C₁₃ = 87.1, C₃₃ = 170, C₄₄ = 61.8, C₆₆ = 29.1.", "A polycrystal, by Hill's mean: bulk modulus 106 GPa, shear modulus 47.3 GPa, Young's modulus 123 GPa, Poisson's ratio 0.31.", "A strain moves atoms by up to 0.06 Å, so a constant may depend on the strain's size.", "With 243 k-points on the coarse mesh in place of 147, the bulk and shear moduli are 106 and 47.8 GPa, and single strains' stiffnesses move by up to 12%.", "Held at r²SCAN0's lattice and not its own, and with its atoms relaxed, r²SCAN gives a bulk modulus of 107 GPa and a shear modulus of 38.8 GPa."], "on_the_method": {"caveats": ["With 243 k-points on the coarse mesh in place of 147, the bulk and shear moduli are 106 and 47.8 GPa, and single strains' stiffnesses move by up to 12%."]}}, "run_times": {"this_calculation": ["r²SCAN relaxation in a fixed cell for the elastic constants, 5 runs (5 atoms, 15×15×15 k-mesh): from 31 s (3 steps) to 3.0 min (7 steps) on 16 vCPUs, summing to 8.3 min.", "r²SCAN0 relaxation in a fixed cell for the elastic constants, 4 runs (5 atoms, 147 k-points): from 59 s (1 step) to 6.4 min (4 steps) on 16 vCPUs, summing to 17 min.", "r²SCAN single point for the elastic constants, 8 runs (5 atoms): from 7 s (147 k-points) to 8 s (243 k-points) on 4 vCPUs (AMD EPYC), summing to 60 s.", "r²SCAN single point for the elastic constants, 4 runs (5 atoms, 15×15×15 k-mesh): 10 to 57 s each on 16 vCPUs, summing to 99 s.", "r²SCAN0 single point for the elastic constants, 4 runs (5 atoms, 243 k-points): 73 s to 1.7 min each on 16 vCPUs (AMD EPYC), summing to 5.7 min.", "Together these used 8.7 vCPU-hours."]}}